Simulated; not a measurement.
{"formula": "Sm(SeO3)Cl", "space_group": "Pnma", "property": "refractive index and optical absorption", "method": {"name": "r²SCAN by independent particles, moved to HSE06's gap, without excitons, local fields, phonons or spin–orbit coupling", "program": "our DFT code"}, "notes": ["Local fields, which are strong in a molecule or a molecular ion, would lower the index most along its bonds, and can halve the birefringence. The 4f electrons of Sm are held in the core, so every transition from or to them is missing, and the real crystal can absorb light below these onsets.", "The onsets share the error of HSE06's gap. In our tests on 19 crystals other than halides to which it gave over 6 eV, HSE06 missed the measured gap, mostly an edge of absorption, by 0.65 eV on average, and was usually too narrow.", "Coordinates of k are in the reciprocal axes of the conventional cell.", "The remaining notes are on the crystal's structure and ground state.", "Sm is calculated as trivalent, with its 4f electrons held in the core, so their moment and levels are left out. Its PAW file is pslibrary's, regenerated with an added f projector that was set by agreement with VASP.", "Sm's empty 4f level may really lie below the conduction band, and narrow the gap.", "The gap in r²SCAN is usually too narrow, unless a real 4f level lies inside it."], "structure": {"cell": {"a": 7.38, "b": 7.104, "c": 8.974}, "sites": [["Sm", "4c", 0.1087, 0.25, 0.0382], ["Se", "4c", 0.213, 0.25, 0.6308], ["Cl", "4c", 0.4438, 0.25, 0.1823], ["O", "4c", 0.2519, 0.25, 0.8145], ["O", "8d", 0.143, 0.5754, 0.0688]], "relaxed_in": "r²SCAN", "starting_structure": "a calculated one from the Materials Project"}, "values": {"refractive_index_at_long_wavelengths": 1.78, "electronic_permittivity": 3.17, "refractive_index_at_589_nm": 1.81, "refractive_index_at_589_nm_by_polarisation": {"along a": 1.76, "along b": 1.8, "along c": 1.86}, "birefringence_at_long_wavelengths": 0.096, "birefringence_at_589_nm": 0.104, "abbe_number": 40, "onset_of_direct_absorption_at_1_per_μm_eV": 6.11, "onset_above_band_gap_eV": 0.07, "onset_of_direct_absorption_at_10_per_μm_eV": 6.11, "direct_absorption_at_589_nm_per_μm": 0, "efficiency_of_an_ideal_solar_cell_0.5_μm_thick_by_direct_absorption_percent": 0.0}, "ground_state": {"method": "r²SCAN", "program": "our DFT code", "energy_above_hull_meV_per_atom": 0, "magnetic_order_without_4f_moments": "none"}, "notes_on_the_results": {"notes": ["Every transition is moved up by 1.01 eV, which makes the least direct gap 6.11 eV, as in HSE06. The band gap in HSE06 is 6.04 eV, and without phonons nothing is absorbed between the two.", "The transition across r²SCAN's least direct gap, at a point near k = (0.33, 0.29, 0.29), is weak: its Kane energy 2|p|²/m is 0.49 eV, as a mean over polarisations (0.05 along a, 1.4 along b and 0.01 along c). That is summed over the 2 transitions within about 0.03 eV of the lowest. The first transition at that point whose mean Kane energy is 1 eV or more lies 0.91 eV higher. But absorption is strong just above that gap, so the transition across the least direct gap doesn't describe the edge.", "Some polarisation reaches 1 per μm at 6.11 eV, and at 6.21 eV all of them do, a spread of 0.10 eV. By axis, it is first reached at 6.11 eV along a, 6.11 eV along b and 6.21 eV along c.", "Up to 13 eV, the mean ε₂, smoothed, has 5 peaks, of which the lowest in energy and the most prominent are 1.4 at 6.2 eV, 3.6 at 7.0 eV, 4.2 at 8.8 eV and 3.8 at 12.0 eV."], "on_the_method": {"known_error": "We have no test with 4f electrons held in the core, and in our tests on 54 other crystals with direct gaps over 1.2 eV, it missed the refractive index measured below the gap by 3% on average."}}, "run_times": {"this_property": ["Our DFT code, HSE06 single point with band energies (24 atoms, 3×3×3 k-mesh, bands at 9 k-points): 8.0 min on 16 vCPUs (AMD EPYC).", "Our DFT code, r²SCAN single point with independent-particle optics, 2 runs (24 atoms, 36 k-points): 44 s (1 k-point for the optics, 74 empty bands) and 11 min (111 empty bands) on 4 vCPUs (AMD EPYC).", "Together these used 2.9 vCPU-hours."]}}